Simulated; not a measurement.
{"formula": "C16H15NO3S2", "space_group": "P-1", "property": "doping limits", "method": {"name": "r²SCAN+rVV10 supercells of the charged native defects, at one k-point, corrected for their size, and set against HSE06's band edges", "program": "VASP 6.6.1, with our DFT code for the band edges and the permittivity, and pydefect 0.10.1 for the correction", "known_error": "Where two crystals' limits differed by 0.75 eV or more, the one with the lower value had reached the higher measured carrier density in 26 of 26 p-type pairs, mostly against three oxides, and 36 of 47 n-type ones, and in wide gaps the limits can be too hopeful by 0.7 eV or more."}, "notes": ["A limit is the Fermi level at which the first of these native defects costs nothing, and says nothing of whether a dopant dissolves or is shallow.", "The remaining notes are on the crystal's structure and ground state.", "In a crystal of molecules, the gap in r²SCAN+rVV10 was typically 35 to 45% narrower than by G₀W₀ in our tests."], "caution": "Some of these results are doubtful; see the notes after them.", "structure": {"cell": {"a": 8.601, "b": 9.143, "c": 11.012, "alpha": 105.73, "beta": 92.1, "gamma": 111.53}, "sites": [["C", "2i", 0.0003, 0.1429, 0.1367], ["C", "2i", 0.077, 0.3285, 0.5622], ["C", "2i", 0.0824, 0.3418, 0.6922], ["C", "2i", 0.0838, 0.7071, 0.5193], ["C", "2i", 0.154, 0.9687, 0.852], ["C", "2i", 0.1641, 0.1563, 0.1818], ["C", "2i", 0.2247, 0.3454, 0.5083], ["C", "2i", 0.2303, 0.3688, 0.766], ["C", "2i", 0.2428, 0.8203, 0.9587], ["C", "2i", 0.292, 0.9473, 0.9064], ["C", "2i", 0.3254, 0.2574, 0.1756], ["C", "2i", 0.3409, 0.0897, 0.2846], ["C", "2i", 0.3729, 0.37, 0.5802], ["C", "2i", 0.3746, 0.3807, 0.7087], ["C", "2i", 0.3797, -0.0052, 0.3613], ["C", "2i", 0.439, 0.2148, 0.2423], ["H", "2i", 0.0302, 0.6673, 0.2639], ["H", "2i", 0.0587, 0.6507, 0.5959], ["H", "2i", 0.1484, 0.8405, 0.5656], ["H", "2i", 0.165, 0.0624, 0.8064], ["H", "2i", 0.1698, 0.665, 0.4632], ["H", "2i", 0.2237, 0.3407, 0.4088], ["H", "2i", 0.2329, 0.3802, 0.8669], ["H", "2i", 0.3196, 0.7756, 0.0062], ["H", "2i", 0.323, 0.8621, 0.3128], ["H", "2i", 0.3328, 0.0176, 0.4528], ["H", "2i", 0.4288, 0.361, 0.0362], ["H", "2i", 0.4227, 0.0219, 0.9059], ["H", "2i", 0.4247, 0.7314, 0.7442], ["H", "2i", 0.4867, 0.3813, 0.5378], ["H", "2i", 0.4837, 0.967, 0.6197], ["O", "2i", 0.1734, 0.0529, 0.2481], ["O", "2i", 0.313, 0.5892, 0.2827], ["O", "2i", 0.4665, 0.6643, 0.1068], ["N", "2i", 0.3635, 0.3777, 0.1113], ["S", "2i", 0.0274, 0.7259, 0.9417], ["S", "2i", 0.433, 0.5728, 0.1983]], "relaxed_in": "r²SCAN+rVV10", "starting_structure": "a measured one from the Crystallography Open Database"}, "values": {"host_band_gap_eV": 3.35, "p_type_limit_above_valence_band_eV": -0.02, "n_type_limit_below_conduction_band_eV": 1.71, "growth_for_these_limits": "the only one that competing phases leave"}, "ground_state": {"method": "r²SCAN+rVV10", "program": "our DFT code", "energy_above_hull_meV_per_atom": 228, "magnetic_order": "none"}, "notes_on_the_results": {"notes": ["The limits are from vacancies of C, H, O, N and S; interstitial C, H, O, N and S; the antisites C on H, C on O, C on N, C on S, H on C, H on O, H on N, H on S, O on C, O on H, O on N, O on S, N on C, N on H, N on O, N on S, S on C, S on H, S on O and S on N. Of the sites of C and H, only three each were calculated. Net charges are in brackets, with any spin. The elements' usual charges are no guide here, so each is taken with its electrons paired at growing charges of both signs, up to one that is too great for it, and beyond 4 only as far as its ions' full charges lead. Unpaired electrons are tried where one of those states has a level for them. A listed state needn't be the defect's stable one anywhere in the gap, and at a high charge may include carriers that the host traps beside it. A defect that rebuilds its bonds in a way that wasn't calculated may cost less, which would make a limit too hopeful. The supercell has 74 atoms, and its images lie 8.6 Å apart. There, at one mean-value k-point, away from Γ, VASP relaxed 596 defect structures with PBEsol, and then, with r²SCAN+rVV10, each defect's best at each charge that it held. A relaxation stops, often at its first step in the second functional, once it is predicted to gain under 4 meV more in the first or 8 meV in the second, and that gain is counted. One that runs out of steps may have up to 50 meV left. The size correction (after Kumagai and Oba) uses a static permittivity of 2.7 to 3.9 by axis.", "Aligned by the mean electrostatic potential, HSE06's valence-band top lies 0.34 eV below r²SCAN+rVV10's, and its conduction-band bottom 0.35 eV above r²SCAN+rVV10's, whose gap is 2.66 eV with the supercell's settings. The chemical potentials are bounded by the crystal's competing phases, calculated in our DFT code with r²SCAN+rVV10 at 0 K, and by H₂, N₂ and O₂ at 1000 K and 1 bar, with free energies from CODATA and the NIST-JANAF tables. Any lower form of its own formula is ignored. These energies put the crystal 228 meV per atom above its competing phases of other formulas, so it is taken as level with them, which narrows the chemical potentials' range or fixes them. No growth is in equilibrium with so unstable a crystal. Its own atoms' chemical potentials are on average 0.23 eV higher than those that are used, and one element's may be many times that, which could shift a limit either way.", "p-type limit: −0.02 eV, counted from the valence-band top into the gap, and so inside the band. Only with the Fermi level there would the N vacancy (+) cost nothing. In a gap this wide, the error in that edge leaves it open whether p-type doping is hindered. This is with chemical potentials, counted from the elements at 0 K, of 0.00 eV for C, −0.32 eV for H, −2.56 eV for O, −0.74 eV for N and −0.09 eV for S, in equilibrium with elemental C, solid CH₄ from the Materials Project, solid H₂O from the Materials Project, solid (NH₄)₂S₅ from the Materials Project and solid (NH₄)₂S from OQMD. By these energies the crystal can't form from H₂, N₂ and O₂ at 1000 K and 1 bar (−0.71 eV for H, −1.03 eV for N and −1.10 eV for O). The limit depends on how stable solid (NH₄)₂S really is, for which only a predicted structure was used.", "In that growth, with the Fermi level at the valence-band top, the formation energies, in the order in which the donors would pin it, are 0.02 eV for the N vacancy (+), 0.10 eV for N on C (+), 0.21 eV for interstitial H (+), 0.71 eV for S on N (+), 0.96 eV for O on H (+), 0.99 eV for S on H (+), 1.13 eV for O on N (+), 1.14 eV for H on O (+), 1.37 eV for N on O (+), 4.38 eV for S on C (3+, spin 1/2), 1.48 eV for H on C (+), 4.46 eV for N on C (3+), 3.53 eV for S on C (2+), 2.13 eV for C on N (+), 4.47 eV for interstitial C (2+), 2.35 eV for N on S (+), 2.37 eV for the H vacancy (+), 5.43 eV for O on C (2+), 2.90 eV for O on C (+, spin 1/2), 3.08 eV for interstitial C (+, spin 1/2), 3.51 eV for C on O (+, spin 1/2) and 3.94 eV for C on H (+). Where a defect costs more at a greater charge, by these energies it never takes that charge with the Fermi level in the gap. For the C vacancy (2+), the O vacancy (2+), the S vacancy (2+), a lower form of interstitial C (2+), interstitial N (+), interstitial S (2+), a lower form of C on H (+), C on S (2+), a lower form of H on C (+), H on N (2+), H on S (+), a lower form of S on C (2+) and a lower form of S on H (+) there is only a rough estimate from PBEsol, by which each would pin the Fermi level later. Around the N vacancy (+), its nearest H (at first 1.03 Å away) moves about 0.05 Å inwards, and 3 atoms have between them formed 1 C–H bond of 1.10 Å and 1 C–S bond of 1.90 Å.", "n-type limit: 1.71 eV, counted from the conduction-band bottom into the gap. With the Fermi level there, the N vacancy (−) costs nothing. This is in the same growth. The limit depends on how stable solid (NH₄)₂S really is, for which only a predicted structure was used.", "In that growth, with the Fermi level at the conduction-band bottom, the formation energies, in the order in which the acceptors would pin it, are −1.71 eV for the N vacancy (−), −0.93 eV for N on O (−), −1.16 eV for C on S (2−), −0.57 eV for C on N (−), −0.49 eV for the O vacancy (−, spin 1/2), −0.46 eV for the O vacancy (2−), −0.06 eV for interstitial C (−, spin 1/2), −0.01 eV for S on H (−), 0.18 eV for the H vacancy (−), 0.29 eV for N on S (−), 0.64 eV for interstitial C (2−), 1.00 eV for interstitial S (2−), 0.53 eV for H on C (−), 0.96 eV for interstitial S (−, spin 1/2), 2.05 eV for C on O (2−), 1.05 eV for interstitial N (−), 1.18 eV for O on H (−), 2.36 eV for interstitial O (2−), 1.31 eV for interstitial H (−), 3.65 eV for N on H (2−), 4.07 eV for the C vacancy (2−), 2.14 eV for H on S (−), 2.27 eV for interstitial O (−, spin 1/2), 2.40 eV for N on C (−), 5.00 eV for C on H (2−, spin 1/2), 2.56 eV for C on O (−, spin 1/2), 7.68 eV for C on H (3−), 2.75 eV for C on H (−), 2.81 eV for the C vacancy (−, spin 1/2) and 3.35 eV for N on H (−, spin 1/2). Where a defect costs more at a greater charge, by these energies it never takes that charge with the Fermi level in the gap. For a lower form of the C vacancy (2−), the C vacancy (4−), the H vacancy (3−), the O vacancy (4−), the S vacancy (2−), the S vacancy (4−), the S vacancy (6−), interstitial C (4−), a lower form of interstitial H (−), interstitial H (3−), interstitial O (4−), interstitial N (3−), interstitial S (4−), a lower form of C on H (−), a lower form of C on H (3−), C on O (4−), C on S (4−), C on S (−), H on C (3−), H on O (−), H on O (3−), H on N (2−), a lower form of H on S (−), H on S (3−), H on S (5−), O on C (2−), O on C (4−), O on C (6−), a lower form of O on H (−), O on H (3−), O on N (−), O on N (3−), O on S (2−), O on S (4−), O on S (6−), a lower form of N on C (−), N on C (3−), N on C (5−), a lower form of N on H (2−), N on H (4−), N on O (3−), N on S (3−), N on S (5−), S on C (2−), S on C (4−), a lower form of S on H (−), S on O (2−), S on O (4−), S on N (−) and S on N (3−) there is only a rough estimate from PBEsol, by which each would pin the Fermi level later. Around the N vacancy (−), one H atom nearby moves 1.0 Å, and then has 1 C at 1.08 Å, while 3 other H atoms move 0.6 to 0.7 Å.", "HSE06 often falls short in a gap this wide. DD-RSH-CAM, a hybrid whose exact exchange follows the crystal's screening in r²SCAN, puts the band edges 4.8 eV apart, by our DFT code and without spin–orbit coupling. In oxides that is often 0.5 eV or more too wide. With its edges in place of HSE06's, the same defects would give a p-type limit of 0.69 eV and an n-type limit of 2.49 eV. In our tests on four oxides and nitrides, published n-type limits lay within about 0.2 eV of DD-RSH-CAM's, and three p-type ones between the two hybrids'.", "The C vacancy (4+), the H vacancy (3+), the H vacancy (2+), the O vacancy (4+), the O vacancy (3+), the N vacancy (3+), the S vacancy (4+), interstitial C (4+), interstitial H (3+), interstitial H (2+), interstitial O (2+), interstitial O (+), interstitial N (3+), interstitial N (2+), interstitial S (4+), interstitial S (3+), C on H (3+), C on H (2+), C on O (2+), C on O (4+), C on O (3+), C on N (3+), C on S (4+), H on C (3+), H on C (2+), H on O (3+), H on O (2+), H on N (4+), H on S (3+), O on C (4+), O on H (3+), O on N (3+), O on N (2+), O on S (2+), O on S (+), N on C (2+), N on H (2+), N on H (+), N on O (3+), N on O (2+), N on S (3+), N on S (2+), S on C (4+), S on C (+), S on H (3+), S on H (2+), S on O (2+), S on O (+) and S on N (3+) are left out, since each doesn't hold that charge here, and takes electrons from the valence band or from distant atoms. The C vacancy (3−), the N vacancy (3−), C on N (3−), H on N (4−), O on S (8−), N on C (7−), N on S (7−), S on H (3−) and S on H (2−) are left out, since each doesn't hold that charge here, and gives electrons to the conduction band or to distant atoms. Whether a defect holds a charge was tested only in PBEsol or r²SCAN, so a state that is left out might be held with the Fermi level between r²SCAN's band edge and HSE06's. The p-type limit lies beyond r²SCAN's own band edge, so such a state could pin the Fermi level sooner. A hole or an electron in a wide orbital that is made of a band's own states is taken to move with that band's edge from r²SCAN to HSE06. The formation energies above include that change, which is 0.67 eV for the H vacancy (+), 0.67 eV for C on O (+, spin 1/2), 0.67 eV for C on N (+), 0.67 eV for O on C (2+), 0.67 eV for N on O (+), 0.67 eV for N on S (+), 0.70 eV for interstitial H (−), 0.70 eV for C on H (3−) and 0.70 eV for N on C (−).", "The remaining notes are on the crystal's structure and ground state.", "Its volume ends 7% smaller than in the measured structure from which it began. The calculation leaves out thermal and zero-point expansion."]}, "run_times": {"this_property": ["Our DFT code, r²SCAN single point, 2 runs (74 atoms): 18 s (18 k-points) and 26 s (60 k-points) on 16 vCPUs.", "Our DFT code, r²SCAN single point with band energies, 4 runs (74 atoms): from 20 s (18 k-points, bands at 15 k-points) to 56 s (18 k-points, bands at 70 k-points) on 16 vCPUs (Intel Xeon), summing to 2.3 min.", "Our DFT code, HSE06 single point with band energies (74 atoms, 12 k-points, bands at 3 k-points): 5.6 min on 32 vCPUs (Intel Xeon).", "Our DFT code, r²SCAN DFPT Γ-point phonons, permittivity and Born charges with their ground state (74 atoms, 24 k-points, further k-points of its own for the field's response): 7.0 min on 16 vCPUs (Intel Xeon).", "pydefect, finite-size charge corrections, 652 runs: 1 to 4 s each on 4 vCPUs, summing to 27 min.", "Our DFT code, r²SCAN DFPT permittivity and Born charges with their ground state (74 atoms, 24 k-points, further k-points of its own for the field's response): 1.7 min on 16 vCPUs (Intel Xeon).", "Our DFT code, RPA@r²SCAN dielectric matrix at one q-point with its ground state (74 atoms, 1 k-point, 3,197 empty bands, 100 eV screening cutoff): 5.0 min on 16 vCPUs (Intel Xeon).", "Our DFT code, DD-RSH-CAM single point (74 atoms, 12 k-points): 4.1 min on 32 vCPUs (Intel Xeon).", "Our DFT code, DD-RSH-CAM's screened stand-in single point with band energies (74 atoms, 12 k-points, bands at 3 k-points): 6.8 min on 32 vCPUs (Intel Xeon).", "Its runs, timed or not, include those on the perfect crystal, and any on an element, but not those behind its hull of competing phases."]}}